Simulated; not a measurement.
{"material": "amorphous SiO₂/largely crystalline HfO₂ with an oxide layer of 50% Ge and 50% Ho", "family": "dipole layers between amorphous silica and largely crystalline hafnia", "design": {"dopant": "Ho", "codopant": "Ge", "share": 50}, "added_cations_1e14_per_cm2": {"Ge": 3.63, "Ho": 3.63}, "method": "Learned potentials made this structure. NEP89 quenched the two films, and PET-MAD relaxed them, and then, with every mass set to 25 u, melted the middle of the stack at 5000 K, held it at 3200 K for 4.5 ps, cooled it to 1400 K in 9 ps and then to 100 K, and relaxed it. r²SCAN in our DFT code at 500 eV (PAW, Γ point, dipole correction) then relaxed it for up to 12 steps, towards 0.12 eV/Å. Atoms tagged 0 stayed where the potentials put them, and those tagged 2 moved as one body. The undoped stacks' and crystalline oxides' values were calculated beforehand in our DFT code, with the same PAW files. A threshold shift is the vacuum step of a blank, which is the same stack with a layer of HfO₂, less this stack's. The learned potential is poor for open 4f shells, so it melted Y in place of Ho, and only the DFT relaxation tells the two apart. There Ho is trivalent, with its 4f electrons held in the core, so their levels are left out of the gap.", "check_against_measurements": "This method missed its check: for six elements, differences between mean shifts were 0.32 V off, where 0.25 was allowed and predicting no change gives 0.44. That supports a large change's direction, and not its size. The other quantities are unchecked. No measured shift was compared for Ge. No measured shift was compared for Ho.", "limits": "There is no silicon channel, gate metal or fixed charge, and the layer was put at the interface by hand. The potentials have no explicit long-range electrostatics. PET-MAD's energies favour large dipoles more than r²SCAN's do, so it probably exaggerates differences between layers. The slab's free faces can set its gap. The melt's height is fixed by an assumed volume for each oxide, which the added thickness mostly repeats.", "note": "This is one small glass. Its step scatters from glass to glass by 0.6 to 1.2 V, depending on the layer, so only the mean of many is a prediction. A state's shares are as our DFT code divides it among the atoms, and another division would give other shares.", "caution": "Some of these results are doubtful; see the notes after them.", "zero_of_the_shifts": "The blank only adds HfO₂ to HfO₂, which should shift nothing, yet its vacuum step lies 0.26 ± 0.05 V from that of the stack with no layer, for an unknown cause. So the zero of these shifts is unsure by about that much, and those from the blank were mostly more negative than the measured ones. This layer's mean shift is negative from the blank and positive from the stack with no layer, so the calculation doesn't show which way it moves a threshold.", "threshold_shift_of_all_cells_V": {"mean": -0.225, "standard_error": 0.069, "cells": 126, "mean_from_the_stack_with_no_layer": 0.033}, "r2SCAN": {"vacuum_step_hafnia_less_silica_eV": -1.396, "slab_gap_eV": 4.268, "highest_filled_state_shares": {"O": 0.96, "Si": 0.01, "Hf": 0.01, "Ho": 0.01, "Ge": 0.01}, "lowest_empty_state_shares": {"O": 0.43, "Si": 0.0, "Hf": 0.54, "Ho": 0.01, "Ge": 0.01}, "threshold_shift_V": 0.662, "largest_force_left_eV_per_angstrom": 0.039, "dopants": {"Ge": {"effective_coordination_number": 4.11, "oxygen_bond_angstrom": 1.766, "share_of_its_oxygens_on_Si": 0.25, "share_of_its_oxygens_on_Hf": 0.56}, "Ho": {"effective_coordination_number": 5.24, "oxygen_bond_angstrom": 2.266, "share_of_its_oxygens_on_Si": 0.21, "share_of_its_oxygens_on_Hf": 0.74}}, "Si_O_Si_bridges": 44, "oxygens_on_one_Si": 8, "O_O_bonds": 0}, "structure_from_the_learned_potentials": {"cell_angstrom": [10.5, 10.5, 29.0], "elements": "O O Si O O O O O O O Si O O O Si Si O O Si Si O O Si Si O O Si O Si Si O Si Si Si Si Si O Si Si O Si O Si O O O O O Si O O O O O O Si O O O O O O O Si O O Si O O O O O O Hf Hf Hf O O O Hf O O O O O Hf O O O Hf Hf Hf O O O Hf O O O O O Hf O O O O O O O Hf O O O O Hf O Hf O O Hf Hf O O O Hf O O O O O Hf O Hf Hf Hf Hf O Hf O O O Hf O Hf O Ho O Ho Ge O Ho O O Ge Ho O O O Ge O O O O O Ge O", "tags": "1010001011010010111101101000001110001111111110101111000010000010000101112211222121112211111212222121121221212212111112122111222222211112111222211111111111111111111111", "positions_angstrom": [[8.771, 8.779, 10.006], [10.096, 2.97, 6.016], [2.117, 0.7, 11.193], [10.276, 7.886, 8.139], [8.275, 9.634, 7.496], [0.673, 5.413, 7.258], [8.549, 5.08, 10.177], [6.567, 9.819, 5.351], [1.151, 6.344, 9.717], [1.219, 1.064, 12.48], [7.968, 6.648, 6.365], [5.57, 6.41, 12.587], [10.433, 0.871, 7.561], [6.603, 4.826, 8.357], [6.305, 7.459, 11.673], [10.237, 1.318, 6.006], [6.998, 2.26, 12.558], [9.385, 1.693, 13.401], [8.389, 1.643, 12.07], [1.687, 4.984, 10.393], [8.426, 7.992, 5.509], [2.916, 2.06, 10.82], [6.755, 3.88, 12.581], [3.906, 7.888, 7.915], [2.966, 7.632, 11.783], [9.047, 0.356, 5.382], [1.273, 0.52, 8.392], [5.052, 3.951, 6.536], [8.095, 9.594, 5.883], [8.754, 8.41, 8.448], [6.308, 4.223, 11.029], [3.85, 8.738, 11.01], [2.977, 2.737, 9.356], [2.573, 0.771, 5.852], [4.541, 2.48, 6.986], [5.128, 10.182, 6.016], [3.239, 10.127, 11.522], [0.496, 1.823, 13.701], [8.682, 9.107, 11.587], [7.703, 8.018, 12.266], [6.947, 5.212, 9.911], [5.385, 8.765, 11.476], [2.513, 6.413, 12.721], [2.757, 4.326, 9.388], [2.458, 5.118, 11.79], [2.347, 10.496, 7.287], [5.54, 4.098, 13.65], [4.578, 6.407, 7.766], [9.49, 3.778, 10.022], [0.421, 4.036, 10.723], [6.518, 6.742, 10.23], [8.962, 2.434, 10.767], [7.896, 7.128, 7.934], [5.435, 1.147, 6.698], [3.135, 2.264, 6.19], [9.962, 4.317, 6.978], [8.142, 0.113, 11.684], [4.354, 2.448, 8.593], [2.32, 7.533, 7.676], [6.473, 6.124, 6.008], [8.878, 5.3, 6.255], [1.109, 0.936, 5.171], [3.896, 8.522, 9.408], [0.96, 6.769, 8.152], [9.624, 3.639, 8.425], [4.681, 8.892, 6.901], [5.628, 5.337, 7.159], [1.735, 2.09, 8.587], [3.78, 10.468, 5.092], [10.02, 9.008, 12.517], [1.184, 8.94, 14.839], [1.247, 0.006, 9.932], [5.737, 5.675, 21.897], [6.991, 2.173, 23.479], [9.146, 4.376, 18.197], [7.316, 2.484, 19.704], [8.46, 5.677, 22.084], [5.737, 2.174, 21.896], [5.699, 0.424, 23.853], [2.398, 5.399, 19.896], [5.698, 7.43, 23.853], [3.901, 0.52, 20.288], [9.344, 7.234, 14.907], [1.773, 7.402, 19.776], [0.445, 3.926, 23.845], [9.576, 7.426, 22.372], [9.336, 9.078, 18.076], [1.883, 3.114, 19.663], [8.05, 2.455, 17.918], [3.678, 2.279, 19.304], [1.121, 3.208, 16.189], [6.994, 9.172, 23.479], [9.373, 0.506, 20.277], [3.212, 2.176, 22.093], [5.74, 9.17, 21.895], [9.574, 3.925, 22.371], [0.445, 0.425, 23.846], [9.525, 7.707, 20.305], [8.461, 9.174, 22.085], [1.144, 7.976, 17.183], [6.769, 9.816, 16.917], [4.324, 7.428, 22.383], [6.248, 1.941, 15.561], [8.141, 7.424, 23.902], [2.886, 3.926, 23.905], [7.355, 4.56, 19.528], [5.698, 3.928, 23.854], [4.1, 4.082, 20.326], [8.139, 3.926, 23.897], [1.736, 9.174, 23.478], [0.46, 5.239, 18.862], [0.444, 7.425, 23.846], [8.851, 6.301, 17.719], [9.445, 3.224, 19.966], [6.046, 6.196, 19.82], [1.304, 5.24, 15.915], [10.495, 7.235, 18.639], [0.488, 5.67, 21.889], [5.529, 2.953, 18.574], [1.738, 5.673, 23.477], [6.993, 5.676, 23.478], [4.241, 7.134, 20.323], [4.41, 9.025, 18.508], [3.322, 5.486, 18.212], [9.575, 0.426, 22.373], [3.209, 9.178, 22.093], [2.885, 0.426, 23.908], [3.21, 5.677, 22.091], [0.484, 2.173, 21.891], [8.141, 0.424, 23.9], [4.326, 0.426, 22.384], [1.564, 10.438, 19.053], [0.409, 1.737, 19.624], [2.962, 9.115, 19.809], [8.307, 9.287, 19.783], [4.326, 3.928, 22.381], [1.097, 6.601, 13.501], [4.959, 2.849, 16.632], [2.93, 2.857, 17.069], [0.486, 9.171, 21.891], [8.458, 2.175, 22.084], [1.738, 2.175, 23.477], [2.884, 7.426, 23.906], [1.912, 7.071, 15.502], [8.125, 4.587, 13.094], [0.647, 10.108, 16.836], [3.689, 7.474, 16.258], [7.632, 7.724, 16.45], [4.442, 6.163, 17.054], [0.831, 3.388, 14.03], [9.848, 5.147, 14.238], [6.309, 6.75, 15.142], [0.233, 1.864, 17.644], [5.249, 5.749, 14.206], [8.048, 1.145, 16.104], [6.748, 0.368, 19.382], [0.866, 1.279, 15.201], [4.418, 0.999, 17.6], [5.561, 10.268, 18.117], [4.742, 4.802, 15.949], [3.466, 6.204, 14.041], [5.952, 6.484, 17.82], [6.972, 7.853, 19.786], [9.196, 9.856, 15.364], [10.037, 8.72, 14.252], [9.612, 3.888, 16.252]]}, "structure_after_r2SCAN": {"cell_angstrom": [10.5, 10.5, 29.0], "elements": "O O Si O O O O O O O Si O O O Si Si O O Si Si O O Si Si O O Si O Si Si O Si Si Si Si Si O Si Si O Si O Si O O O O O Si O O O O O O Si O O O O O O O Si O O Si O O O O O O Hf Hf Hf O O O Hf O O O O O Hf O O O Hf Hf Hf O O O Hf O O O O O Hf O O O O O O O Hf O O O O Hf O Hf O O Hf Hf O O O Hf O O O O O Hf O Hf Hf Hf Hf O Hf O O O Hf O Hf O Ho O Ho Ge O Ho O O Ge Ho O O O Ge O O O O O Ge O", "tags": "1010001011010010111101101000001110001111111110101111000010000010000101112211222121112211111212222121121221212212111112122111222222211112111222211111111111111111111111", "positions_angstrom": [[8.739, 8.773, 9.999], [10.096, 2.97, 6.016], [2.078, 0.702, 11.195], [10.276, 7.886, 8.139], [8.275, 9.634, 7.496], [0.673, 5.413, 7.258], [8.52, 5.081, 10.184], [6.567, 9.819, 5.351], [1.119, 6.321, 9.712], [1.154, 1.09, 12.453], [7.968, 6.648, 6.365], [5.49, 6.395, 12.548], [10.433, 0.871, 7.561], [6.603, 4.826, 8.357], [6.235, 7.454, 11.66], [10.237, 1.318, 6.006], [6.893, 2.261, 12.519], [9.281, 1.656, 13.33], [8.273, 1.637, 12.016], [1.644, 4.956, 10.386], [8.426, 7.992, 5.509], [2.912, 2.039, 10.819], [6.661, 3.881, 12.562], [3.906, 7.888, 7.915], [2.883, 7.618, 11.731], [9.047, 0.356, 5.382], [1.273, 0.52, 8.392], [5.052, 3.951, 6.536], [8.095, 9.594, 5.883], [8.754, 8.41, 8.448], [6.247, 4.235, 11.003], [3.788, 8.736, 11.005], [2.978, 2.725, 9.36], [2.573, 0.771, 5.852], [4.541, 2.48, 6.986], [5.128, 10.182, 6.016], [3.176, 10.112, 11.547], [0.377, 1.826, 13.653], [8.584, 9.125, 11.561], [7.631, 8.02, 12.252], [6.92, 5.223, 9.909], [5.315, 8.763, 11.496], [2.405, 6.426, 12.69], [2.741, 4.312, 9.403], [2.383, 5.107, 11.798], [2.347, 10.496, 7.287], [5.432, 4.1, 13.613], [4.578, 6.407, 7.766], [9.446, 3.77, 10.013], [0.381, 4.002, 10.713], [6.483, 6.753, 10.216], [8.876, 2.432, 10.732], [7.896, 7.128, 7.934], [5.435, 1.147, 6.698], [3.135, 2.264, 6.19], [9.962, 4.317, 6.978], [7.995, 0.114, 11.614], [4.354, 2.448, 8.593], [2.32, 7.533, 7.676], [6.473, 6.124, 6.008], [8.878, 5.3, 6.255], [1.109, 0.936, 5.171], [3.881, 8.539, 9.401], [0.96, 6.769, 8.152], [9.624, 3.639, 8.425], [4.681, 8.892, 6.901], [5.628, 5.337, 7.159], [1.739, 2.087, 8.582], [3.78, 10.468, 5.092], [9.914, 9.072, 12.495], [1.018, 8.968, 14.809], [1.224, 0.007, 9.927], [5.519, 5.686, 21.804], [6.774, 2.184, 23.385], [8.958, 4.397, 18.12], [7.142, 2.48, 19.613], [8.242, 5.688, 21.99], [5.52, 2.184, 21.803], [5.482, 0.435, 23.76], [2.215, 5.421, 19.798], [5.48, 7.44, 23.759], [3.686, 0.528, 20.189], [9.204, 7.254, 14.865], [1.566, 7.407, 19.706], [0.227, 3.936, 23.751], [9.358, 7.436, 22.278], [9.146, 9.085, 17.99], [1.687, 3.113, 19.569], [7.884, 2.451, 17.831], [3.487, 2.296, 19.19], [0.942, 3.22, 16.13], [6.776, 9.182, 23.385], [9.144, 0.53, 20.183], [2.994, 2.187, 21.999], [5.522, 9.181, 21.802], [9.357, 3.936, 22.277], [0.228, 0.435, 23.752], [9.33, 7.721, 20.214], [8.244, 9.185, 21.991], [0.972, 8.006, 17.13], [6.599, 9.828, 16.85], [4.106, 7.439, 22.289], [6.078, 1.941, 15.492], [7.924, 7.434, 23.808], [2.669, 3.936, 23.811], [7.16, 4.56, 19.442], [5.481, 3.938, 23.76], [3.903, 4.095, 20.227], [7.921, 3.936, 23.804], [1.519, 9.185, 23.385], [0.273, 5.244, 18.767], [0.227, 7.436, 23.752], [8.658, 6.319, 17.637], [9.248, 3.234, 19.882], [5.854, 6.194, 19.734], [1.136, 5.268, 15.837], [10.307, 7.244, 18.556], [0.27, 5.68, 21.795], [5.35, 2.968, 18.474], [1.52, 5.684, 23.384], [6.776, 5.686, 23.385], [4.035, 7.142, 20.233], [4.229, 9.028, 18.432], [3.153, 5.537, 18.126], [9.357, 0.437, 22.279], [2.992, 9.188, 21.999], [2.668, 0.437, 23.814], [2.992, 5.688, 21.998], [0.267, 2.184, 21.797], [7.923, 0.435, 23.806], [4.108, 0.437, 22.29], [1.349, 10.439, 18.962], [0.22, 1.738, 19.541], [2.773, 9.121, 19.719], [8.113, 9.289, 19.698], [4.108, 3.938, 22.288], [0.978, 6.624, 13.446], [4.781, 2.859, 16.537], [2.756, 2.884, 17.015], [0.269, 9.181, 21.797], [8.24, 2.185, 21.991], [1.521, 2.186, 23.383], [2.666, 7.436, 23.812], [1.76, 7.102, 15.457], [8.025, 4.577, 13.089], [0.438, 10.119, 16.776], [3.528, 7.529, 16.206], [7.488, 7.748, 16.383], [4.29, 6.208, 16.977], [0.675, 3.398, 13.981], [9.731, 5.174, 14.219], [6.174, 6.772, 15.096], [0.041, 1.892, 17.569], [5.13, 5.752, 14.164], [7.835, 1.118, 16.07], [6.539, 0.374, 19.301], [0.732, 1.283, 15.156], [4.234, 1.008, 17.507], [5.367, 10.275, 18.032], [4.6, 4.83, 15.892], [3.356, 6.235, 14.007], [5.798, 6.528, 17.745], [6.78, 7.848, 19.748], [9.024, 9.874, 15.316], [9.879, 8.75, 14.217], [9.452, 3.93, 16.175]]}, "notes_on_the_results": {"known_limit": "Where our DFT code holds a lanthanide's 4f shell in the core, it uses pslibrary's PAW files with an added f projector. That projector was set by agreement with VASP, so a repeat in VASP isn't wholly independent. "}, "run_times": ["melt and quench of 2 cells with the learned potential PET-MAD, 64 runs (166 atoms): 2,345 to 5,804 s each on 4 vCPUs (AMD EPYC, Intel Xeon).", "r²SCAN relaxation in our DFT code, 127 runs (166 atoms): 104 to 1,293 s each on 16 vCPUs (AMD EPYC, Intel Xeon).", "HSE06 single point in our DFT code, 4 runs (166 atoms): 643 to 992 s each on 16 vCPUs (AMD EPYC)."]}